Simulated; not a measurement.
{"formula": "TiTaNb3", "space_group": "C2/m", "property": "optical response and colour of a metal", "method": {"name": "r²SCAN", "program": "dft", "known_error": "In our tests on 21 metals, its reflectance near 633 nm missed the measured one by 4 percentage points in the median, but by 19 to 28 in copper, TiN and AuAl₂, and in an earlier test by 38 in VN."}, "notes": ["The spectrum is that of independent particles, without local fields or spin–orbit coupling. The free electrons' damping isn't calculated, but taken as 0.1 eV. The transitions between bands are smeared by 0.1 eV, and their lifetimes, which would smooth peaks and dips, are left out.", "A reflectance is a flat surface's at normal incidence, and the colour is that of its mirror reflection in daylight. They and ε are means over polarisations. The film is free-standing and has that mean ε, and the sunlight is AM1.5G. The sphere is far smaller than the wavelength, and a value for a range is a mean over photon energy.", "The lowest plasmon is taken as the first energy at which ε₁ rises through zero with an ε₂ under 2, or under 5 if that zero is sharp. The strongest peak of energy loss can lie far higher. Over 8 eV ε₁ often grazes zero, so the plasmon can be many eV wide, and another zero could have counted. Its energy hasn't been tested against measurement."], "structure": {"cell": {"a": 13.954, "b": 4.613, "c": 5.768, "beta": 106.13}, "sites": [["Ti", "4i", 0.1018, 0, 0.1567], ["Ta", "4i", 0.3045, 0, 0.46], ["Nb", "4i", 0.0988, 0, 0.6509], ["Nb", "4i", 0.2953, 0, 0.9474], ["Nb", "4i", 0.493, 0, 0.2414]], "relaxed_in": "r²SCAN", "starting_structure": "a calculated one from the Alexandria database"}, "values": {"unscreened_plasma_energy_of_free_electrons_eV": 5.11, "least_unscreened_plasma_energy_over_polarisations_eV": 4.54, "polarisation_of_plasmon_and_onset": "in the direction in which the crystal conducts best", "lowest_plasmon_eV": 10.29, "interband_onset_eV": null, "reflectance_percent": {"450 nm": 52, "550 nm": 50, "633 nm": 55, "650 nm": 58}, "permittivity_at_633_nm": {"ε1": -4.4, "ε2": 13}, "interband_ε2": {"0.5 eV": 166, "0.75 eV": 75, "1 eV": 40, "1.25 eV": 24, "1.5 eV": 16, "2 eV": 13, "3 eV": 17, "5 eV": 18}, "plasmonic_quality_−ε1/ε2_at_633_nm": 0.33, "colour_CIELAB": {"L*": 76, "a*": 3, "b*": -1, "C*": 3}, "sunlight_absorbed_by_an_opaque_piece_percent": 31, "daylight_through_a_10_nm_film_percent": 28, "width_of_hyperbolic_range_eV": 0.0, "absorption_of_a_small_sphere_in_water_um2_per_um3": {"400 to 700 nm": 15, "700 to 1350 nm": 3.5}, "mean_interband_ε2_from_800_to_2500_nm": 53}, "ground_state": {"method": "r²SCAN", "program": "dft", "energy_above_hull_meV_per_atom": 19, "magnetic_order": "none"}, "notes_on_the_results": {"notes": ["The free electrons' plasma energy is 5.11 eV (5.8 at 44° from a, 4.9 at 28° from c and 4.5 along b). The plasmon is given for light polarised in the direction in which the crystal conducts best. That polarisation's ε₁ first rises through zero at 2.22 eV, but with an ε₂ of 15 that is too damped to count as a plasmon. The lowest zero that is sharp, or has little loss, is the plasmon at 10.29 eV.", "Up to 8 eV, the mean ε₂ of the transitions between bands has a local peak of 21 at 4.7 eV. For light polarised in the direction in which the crystal conducts best, the ε₂ of the transitions between bands is already over 1 at 0.3 eV, the lowest energy that is looked at, so no onset is given. A clear window, in which it stays under 1 just above the plasmon, is looked for only where the plasmon lies under 5 eV.", "At 633 nm, depending on the polarisation, the reflectance runs from 53 to 58%, a contrast of 5 points.", "The absorption of a small sphere of it in water has no strong, clear peak between 0.5 and 5 eV. The sphere's plasmon needs ε₁ near −3.5 and a small ε₂.", "From 2.57 eV to 3.88 eV, ε₁ is negative for one polarisation and positive for another, and that is the widest of several such stretches. But to count as hyperbolic it has to be larger in size than ε₂ in both, and no such range is 0.05 eV wide. Within that stretch it comes nearest at 2.86 eV, where ε is −0.59 + 16i at 7° from c and 0.69 + 17i along b."]}, "run_times": {"this_property": ["r²SCAN single point with independent-particle optics (10 atoms, 384 k-points, 170 bands, k·p interpolation between the k-points): 61 s on 16 vCPUs (AMD EPYC)."]}}